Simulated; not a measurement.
{"property": "capture of carriers at a defect's level", "host": "crystalline InGaZnO₄, with Ga and Zn ordered in rows", "formula": "InGaZnO4", "space_group": "P2/m", "defect": "Li on a site of Zn next to W on a site of In", "symbol": "Li_Zn–W_In", "level": "(+2/+1)", "lies_on": "site 2 of In's 2 kinds (6 O at a mean 2.19 Å in the crystal)", "method": "Every value is calculated by DFT, and not measured, in our plane-wave PAW DFT code. Each is under its method's name: the screened hybrid HSE06; DD-r²SCAN, which is r²SCAN with a share of 1/ε∞ = 0.247 of unscreened exact exchange; the middle-range hybrid HISS; or plain r²SCAN, whose gap is too narrow. The cell has 168 sites, on r²SCAN's lattice, with one mean-value k-point and smooth cutoffs centred on 510 eV (HSE06 and HISS) and 540 eV (DD-r²SCAN and r²SCAN). Each charge's start came from a search of many sites, shapes and spins in r²SCAN and HSE06, on an earlier build. HSE06 relaxed those starts. To find two states that a downhill path joins, one charge's structure is then given the other charge and relaxed. Each method relaxed both states at those spins, and followed each along the line through the minima, with closed shells kept unpolarised. Lower electronic states were searched for at both minima's structures, and not at the other points. The points take a looser SCF tolerance than the default, which moved a test's energy by under 0.2 meV. Where the carrier leaves its orbital on the defect, the difference of the two curves is extended as a straight line. Levels have Kumagai and Oba's correction (Phys. Rev. B 89, 195205), and count from that method's own band edges. The ions beyond the cell are added, as a second vibration that a point charge displaces, to the relaxation energies, Huang–Rhys factors, light, barriers and cross-sections. Cross-sections follow Alkauskas, Yan and Van de Walle (Phys. Rev. B 90, 075202), on each method's anharmonic curves. All take HSE06's electron–phonon coupling with the bands within 26 meV of the edge, uncorrected for the cell's charge, and a point charge's Sommerfeld factor at HSE06's harmonic mean mass. That analysis is by our own code. There is no spin–orbit coupling, dispersion term, vibrational entropy or narrowing of the gap by vibrations.", "lab_check": {"result": "This kind missed most of the marks that were set before it was compared with measurements. Only its levels passed. The figures are HSE06's, mostly for Si, Ge and GaN, and no gate oxide or silicon nitride was checked.", "levels": "Passed in HSE06 and DD-r²SCAN, and missed in the other two. 55 of 57 were found, and missed by 0.13 eV on average (10% of the gap), and by up to 0.67. DD-r²SCAN's missed by 0.13, HISS's by 0.18 and r²SCAN's by 0.28. Differences within a host missed by 0.14 eV, which is 90% of their mean size, though those over 0.2 eV had the right sign in 93% of pairs. The only three in oxides (Ga₂O₃ and ZnO) were all about 0.4 eV too shallow (34 to 71% of their depth). HSE06's gaps of GaN and AlN are 8% too narrow, and the other hybrids' 5 to 16% too wide. Oxides' gaps may be further off.", "relaxation_energies": "Missed. 20 were too large by 0.17 eV on average (53% of the measured mean), as an offset and not a factor, and the other hybrids' were larger still. In GaN about 0.07 eV of that comes from how the measured ones are defined. Changes within a host were good to 28%, and those over 0.1 eV had the right sign in 96% of pairs. Ten phonon energies were 37% too low, largely as they leave out the ions beyond the cell.", "light": "Missed. All 16 energies were too low, by 0.45 eV on average (17%; DD-r²SCAN's missed by 12% and HISS's by 11%) and by up to 1.3 in ZnO, though changes over 0.2 eV within a host all had the right sign. Ten widths in GaN were within 11% on average, but their order was unreliable.", "cross_sections": "Missed badly. 30 of 44 got a value. The 16 that release under three times their relaxation energy were off by a median factor of 10, and by up to 10⁵. The other 14 were off by a median factor of about 6,000, and by up to 10¹⁰ or more, nearly all too low, as were all 7 at attractive centres.", "barriers": "Missed. The cross-sections' own had a value for only 11, which missed by 0.02 eV on average, or as much as their size. Of the 16 classical barriers on the curves, 8 were under 0.1 eV, and the rest were 0.12 to 2.3 eV. So a high barrier or a small cross-section here doesn't show that the real capture is slow."}, "known_error": "A random sample, of 69 levels of 25 defects, was repeated in HSE06 in a cell about twice as large, at one k-point. In gaps over 2 eV the levels moved by 0.3% of the gap on average, the relaxation energies by 1.5% of their mean and the barriers by 5% of theirs. In narrower gaps those were 1.3%, 7% and 27%, the last mostly in a few cases. Cross-sections typically moved under twofold, but at worst by over 10⁵ (in Ge). By the later, fuller set of those repeats, about one in nine distances between the minima, and one in seven Huang–Rhys factors, moved by 10% or more. Searching 26 crossings in all coordinates changed their barriers by about 20% of their mean, and lowered 5 by over 0.1 eV. In a small cell, VASP's HSE06 repeated 172 sums of the two relaxation energies to 0.3% of their mean in the wider gaps, and to 0.5% in the narrower. In one more it ended in another electronic state, and was 55% higher. A barrier that rests on an extended curve is rough. Searching 61 defects again, with three times the random moves, found a lower state at 7 of their 183 stable charges (4%).", "definitions": "Q is the mass-weighted distance along the straight line from the higher charge's minimum (x = 0) to the lower's (x = 1). A charge's relaxation energy is its energy at the other's structure above its own minimum. Its phonon energy is from the cell's curvature along Q about that minimum, and its Huang–Rhys factor counts the phonons in its relaxation. A barrier on the curves is the least classical energy at which the two states meet, with the carrier at its band's edge. Tunnelling or a crossing off the line can make a real activation energy far lower, and a repulsive centre's field adds to it. Marcus's is (released − λ)²/4λ, for the mean relaxation energy λ, where the two are within twofold. A capture is inverted if it releases more than the final charge's relaxation energy. Light's energies are vertical ones, between the level and that band's edge. They're given where they lie in the gap and both charges keep the carrier on the defect, and don't show that it glows. A width is at half height, for a Gaussian. It takes one vibration along the line for all those in the cell, and so is narrower than they would give wherever soft and stiff ones both take part. A cross-section is for direct capture by many phonons alone, into one final structure, and is the coefficient over √(3kT/m), with the density-of-states mass. It leaves out capture through excited or hydrogen-like states, other vibrations, Auger capture and light, so a real one can be far larger. The carrier is taken to be in its band, though many oxides trap holes by themselves. A host's atom between the sites, with an empty site beside it, has sometimes just swung aside by about 1 Å, with its bonds whole. A small v is a vacancy.", "notes_with_values_in_HSE06_unless_they_name_another_method": ["Some of these results are doubtful; see the notes after them."], "band_gap_eV": {"HSE06": 3.02, "DD-r²SCAN": 4.08, "HISS": 4.04, "r²SCAN": 1.79}, "level_above_valence_band_eV": {"HSE06": 2.44, "DD-r²SCAN": 2.85, "HISS": 2.78, "r²SCAN": 1.62}, "distance_between_the_minima_u½Å": {"HSE06": 4.14, "DD-r²SCAN": 3.2, "HISS": 3.15, "r²SCAN": 4.61}, "longest_move_of_an_atom_Å": {"HSE06": 0.43, "DD-r²SCAN": 0.24, "HISS": 0.19, "r²SCAN": 0.48}, "part_of_each_relaxation_energy_from_ions_beyond_the_cell_eV": 0.26, "states": [{"charge": 2, "net_spin_μB": 0, "structure_in_HSE06": "One W lies on a 6-fold site of In, with 6 O at 1.81 to 2.07 Å. One Li lies on a 5-fold site of Zn, with 5 O at 1.95 to 2.24 Å. Those two atoms are 3.70 Å apart. Of the host's other atoms, these have drawn together: In–O from 3.38 to 2.26 Å. Of the host's other atoms, these have drawn apart: O–In from 2.23 to 2.98 Å.", "relaxation_energy_eV": {"HSE06": 1.08, "DD-r²SCAN": 1.16, "HISS": 1.21, "r²SCAN": 0.96}, "phonon_energy_meV": {"HSE06": 22, "DD-r²SCAN": 29, "HISS": 30, "r²SCAN": 19}, "Huang_Rhys_factor": {"HSE06": 41.0, "DD-r²SCAN": 35.0, "HISS": 36.0, "r²SCAN": 40.0}}, {"charge": 1, "net_spin_μB": 1, "structure_in_HSE06": "One W lies on a 6-fold site of In, with 6 O at 1.84 to 2.08 Å. One Li lies on a 5-fold site of Zn, with 5 O at 1.95 to 2.24 Å. Those two atoms are 3.69 Å apart. Of the host's other atoms, these have drawn together: In–O from 3.38 to 2.32 Å.", "relaxation_is_a_rough_one_from_an_extended_curve_in": "r²SCAN", "relaxation_energy_eV": {"HSE06": 1.11, "DD-r²SCAN": 1.19, "HISS": 1.26, "r²SCAN": 0.94}, "phonon_energy_meV": {"HSE06": 22, "DD-r²SCAN": 28, "HISS": 29, "r²SCAN": 20}, "Huang_Rhys_factor": {"HSE06": 41.0, "DD-r²SCAN": 37.0, "HISS": 38.0, "r²SCAN": 38.0}}], "electron_capture": {"reaction": "Li_Zn–W_In(+2) + e⁻ → Li_Zn–W_In(+1)", "centre": "attractive", "energy_released_eV": {"HSE06": 0.58, "DD-r²SCAN": 1.23, "HISS": 1.26, "r²SCAN": 0.17}, "barrier_on_the_curves_eV": {"HSE06": 0.07, "DD-r²SCAN": 0.0, "HISS": 0.0}, "Marcus's_barrier_eV": {"HSE06": 0.06, "DD-r²SCAN": 0.0, "HISS": 0.0, "r²SCAN": 0.16}, "absorbed_light_that_frees_the_carrier_eV": {"HSE06": 1.66, "DD-r²SCAN": 2.39, "HISS": 2.47, "r²SCAN": 1.13}, "direct_multiphonon_cross_section_at_300_K_cm²": {"HSE06": 1.5e-14, "DD-r²SCAN": 1.5e-13, "HISS": 1.3e-13, "r²SCAN": 2.3e-16}, "its_range_among_the_hybrids_in_decades": 1.0, "in_HSE06": {"coupling_eV_per_u½Å": 0.029, "coupling_taken_at": "Li_Zn–W_In(+1)", "Sommerfeld_factor_at_300_K": 14.0, "coefficient_at_300_K_cm³_per_s": 3.5e-07, "cross_section_cm²": {"150 K": 9.6e-15, "450 K": 1.7e-14}, "its_activation_energy_near_300_K_eV": 0.01}}, "hole_capture": {"reaction": "Li_Zn–W_In(+1) + h⁺ → Li_Zn–W_In(+2)", "centre": "repulsive", "energy_released_eV": {"HSE06": 2.44, "DD-r²SCAN": 2.85, "HISS": 2.78, "r²SCAN": 1.62}, "Marcus's_barrier_eV": {"HSE06": 0.41, "DD-r²SCAN": 0.6, "HISS": 0.48, "r²SCAN": 0.12}, "emitted_light_eV": {"HSE06": 1.36, "DD-r²SCAN": 1.7, "HISS": 1.57, "r²SCAN": 0.66}, "its_width_at_0_K_eV": {"HSE06": 0.42, "DD-r²SCAN": 0.47, "HISS": 0.49, "r²SCAN": 0.39}, "absorbed_light_that_frees_the_carrier_eV": {"DD-r²SCAN": 4.04}, "doubts_on_the_cross_section": "The coupling along the line is very weak, as it is where symmetry forbids it, so other vibrations, or a band just past the edge, may carry the capture.", "direct_multiphonon_cross_section_at_300_K_cm²": {"HSE06": "under 1e-24", "DD-r²SCAN": "under 1e-24", "HISS": "under 1e-24", "r²SCAN": 1.7e-22}, "in_HSE06": {"coupling_eV_per_u½Å": 0.0005, "coupling_taken_at": "Li_Zn–W_In(+2)", "Sommerfeld_factor_at_300_K": 0.00055}}, "agreement_between_methods": {"the_level_lies": {"in the gap's upper half": "HSE06, DD-r²SCAN, HISS and r²SCAN"}, "the_lower_barrier_on_the_curves_is": {"the electron's": "HSE06, DD-r²SCAN and HISS", "neither, within 0.05 eV or both too high": "r²SCAN"}, "the_electron's_capture_is": {"not inverted": "HSE06, HISS and r²SCAN", "inverted": "DD-r²SCAN"}, "the_hole's_capture_is": {"inverted": "HSE06, DD-r²SCAN, HISS and r²SCAN"}, "range_of_λ_among_the_hybrids_as_percent_of_its_mean": 12}, "atoms_in_HSE06": {"orbital_that_takes_the_carrier": "By Löwdin's projections at x = 0.5 and one k-point, which can make like atoms differ, it has 67% on W1 (mostly d) and 6% on O2 (mostly p), and 1% on the half of the atoms that is furthest from the defect.", "bonds_and_near_distances_that_change_most_Å_from_+2_to_+1": ["Ga1–O11 2.895 → 2.310", "In2–O1 2.444 → 2.288", "O2–In1 2.363 → 2.216", "O3–W1 1.920 → 2.066", "In2–O3 2.504 → 2.367", "O2–W1 1.850 → 1.971"], "columns": "atom | place at x = 0, in Å from the defect's middle | move to x = 1, in Å | moments at x = 0 and 1, in μB | Bader charges likewise", "nearest_atoms": ["W1 | 0.82 0.49 1.58 | 0.02 -0.01 0.01 | 0.00 0.79 | 3.23 2.90", "Li1 | -0.82 -0.49 -1.58 | 0.02 0.00 0.03 | 0.00 0.00 | 0.90 0.90", "O1 | -0.47 -0.33 0.62 | -0.01 -0.04 0.03 | 0.00 -0.01 | -1.17 -1.22", "O2 | -0.34 1.34 2.73 | -0.14 0.09 -0.02 | 0.00 0.04 | -1.21 -1.29", "O3 | 1.03 -1.08 2.67 | -0.10 -0.18 0.03 | 0.00 0.03 | -1.27 -1.32", "O4 | -0.88 -2.43 -1.80 | 0.01 0.00 0.01 | 0.00 0.00 | -1.36 -1.37", "O5 | 0.92 2.13 0.52 | -0.05 0.09 0.01 | 0.00 0.03 | -1.29 -1.31", "O6 | -2.55 0.37 -1.20 | 0.02 -0.01 0.00 | 0.00 0.00 | -1.36 -1.37", "O7 | 0.89 0.50 -1.77 | 0.02 0.00 0.03 | 0.00 0.00 | -1.35 -1.36", "O8 | 2.35 -0.33 0.52 | 0.04 -0.08 0.01 | 0.00 0.03 | -1.31 -1.32", "O9 | 2.42 1.35 2.58 | -0.05 -0.06 0.00 | 0.00 0.00 | -1.31 -1.31", "O10 | -0.95 -0.50 -3.71 | 0.01 0.00 0.00 | 0.00 0.00 | -1.35 -1.35", "In1 | -0.78 3.38 1.62 | 0.00 -0.03 0.02 | 0.00 0.02 | 1.99 1.98", "In2 | -0.84 -2.47 1.75 | 0.03 0.04 -0.16 | 0.00 0.00 | 1.98 1.98", "O11 | -0.70 -2.32 4.43 | -0.04 -0.02 0.43 | 0.00 0.00 | -1.33 -1.34", "Ga1 | -0.78 -2.39 7.32 | 0.01 0.01 -0.16 | 0.00 0.00 | 1.97 1.98"]}, "curves_in_HSE06": {"columns": "x | Q in u½Å | the cell's energy in eV above its own minimum, of Li_Zn–W_In(+2) | of Li_Zn–W_In(+1). Brackets mark a point that the curve leaves out, as one charge's electrons are changing their state there or before it, and a dash one that wasn't obtained.", "points": ["-1.29 | -5.35 | 2.681 | –", "-1.02 | -4.24 | 1.461 | –", "-0.73 | -3.02 | 0.648 | –", "-0.40 | -1.65 | 0.172 | (1.153)", "0.00 | 0.00 | 0.000 | 0.844", "0.25 | 1.04 | 0.056 | 0.495", "0.50 | 2.07 | 0.215 | 0.228", "0.75 | 3.11 | 0.468 | 0.060", "1.00 | 4.14 | 0.817 | 0.000", "1.39 | 5.75 | 1.602 | 0.181", "1.69 | 6.98 | 2.521 | 0.669", "1.93 | 8.00 | 3.671 | 1.486", "2.14 | 8.88 | 5.154 | 2.704"]}, "host_crystal": {"primitive_cell_Å": ["6.6346 0.0248 0.0275", "-1.6479 2.8543 0.0000", "1.6985 0.9806 8.6074"], "supercell_matrix": [[-2, -3, 1], [0, 3, -1], [-1, -3, -1]], "nearest_image_Å": 13.2, "means_over_directions_in_r²SCAN": {"optical_permittivity": 4.05, "static_permittivity": 11.9, "mean_longitudinal_optical_phonon_meV": 70}, "masses_of_one_band_and_valley_in_HSE06": {"electron": {"density_of_states": 0.25, "harmonic_mean": 0.25}, "hole": {"density_of_states": 2.1, "harmonic_mean": 1.7}}}, "notes_on_the_results": {"notes_with_values_in_HSE06_unless_they_name_another_method": ["This Li_Zn–W_In(+1) lies 0.08 eV above the lowest that was found at that charge, which lies on site 1 of In's 2 kinds (6 O at a mean 2.19 Å in the crystal). The level between the two charges' lowest states, which needs a change of site, is at 2.35 eV from the valence band's edge."]}, "run_times": ["HSE06 relaxation and search for lower electronic states in our DFT code, 4 runs (168 atoms): 24 to 45 s each on one H100.", "HSE06 in our DFT code: both charges' relaxations, the points of both curves, and the searches for lower electronic states (168 atoms): 221 s on one H100.", "HSE06 relaxation of the perfect supercell, and band edges in the primitive cell, in our DFT code (168 atoms): 20 s on one H200.", "HSE06 electron–phonon couplings with the band edges in our DFT code (168 atoms): 166 s on one H100.", "DD-r²SCAN in our DFT code: both charges' relaxations, the points of both curves, and the searches for lower electronic states (168 atoms): 315 s on one H100.", "DD-r²SCAN relaxation of the perfect supercell, and band edges in the primitive cell, in our DFT code (168 atoms): 27 s on one H200.", "HISS in our DFT code: both charges' relaxations, the points of both curves, and the searches for lower electronic states (168 atoms): 362 s on one H100.", "HISS relaxation of the perfect supercell, and band edges in the primitive cell, in our DFT code (168 atoms): 41 s on one H200.", "r²SCAN in our DFT code: both charges' relaxations, the points of both curves, and the searches for lower electronic states (168 atoms): 1,033 s on 32 vCPUs (Intel Xeon 6975P-C).", "r²SCAN relaxation of the perfect supercell, and band edges in the primitive cell, in our DFT code (168 atoms): 18 s on 32 vCPUs (AMD EPYC)."]}